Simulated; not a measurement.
{"formula": "C16H20S2Si2", "space_group": "P2_1/c", "property": "band gap", "method": {"name": "HSE06, without phonons or spin–orbit coupling, but for the values that name the coupling", "program": "dft", "known_error": ""}, "notes": ["HSE06's band edges were sought on its k-mesh, at points where the ground state's bands lie at or near their edges, and where its own levels pointed to a narrower gap. So a place that symmetry doesn't fix is usually taken from those bands, and is only rough.", "Coordinates of k are in the reciprocal axes of the conventional cell."], "structure": {"cell": {"a": 15.311, "b": 5.495, "c": 10.601, "beta": 108.67}, "sites": [["Si", "4e", 0.1726, 0.0587, 0.1925], ["C", "4e", 0.093, 0.2213, 0.0454], ["C", "4e", 0.1079, 0.6555, 0.767], ["C", "4e", 0.2401, 0.2164, 0.8173], ["C", "4e", 0.2555, 0.6144, 0.6359], ["C", "4e", 0.316, 0.711, 0.6017], ["C", "4e", 0.3857, 0.6791, 0.0632], ["C", "4e", 0.4219, 0.7435, 0.4662], ["C", "4e", 0.4913, 0.5985, 0.9556], ["H", "4e", 0.0348, 0.2007, 0.57], ["H", "4e", 0.0498, 0.56, 0.7833], ["H", "4e", 0.0652, 0.1001, 0.9604], ["H", "4e", 0.081, 0.6899, 0.2014], ["H", "4e", 0.1294, 0.13, 0.5151], ["H", "4e", 0.1521, 0.7246, 0.8629], ["H", "4e", 0.1978, 0.1282, 0.8696], ["H", "4e", 0.2664, 0.0742, 0.767], ["H", "4e", 0.2981, 0.1966, 0.3918], ["H", "4e", 0.3983, 0.581, 0.4081], ["S", "4e", 0.438, 0.0891, 0.642]], "relaxed_in": "r²SCAN+rVV10", "starting_structure": "a measured one from the Crystallography Open Database"}, "values": {"band_gap_eV": 2.99, "gap_type": "indirect, but nearly direct", "valence_top_at": "near k = (0.5, 0.25, 0)", "conduction_bottom_at": "Γ", "least_direct_gap_eV": 3.0, "least_direct_gap_at": "Γ", "band_gap_with_spin_orbit_eV": 2.99}, "ground_state": {"method": "r²SCAN+rVV10", "program": "dft", "energy_above_hull_meV_per_atom": 228, "band_gap_eV": 2.42, "magnetic_order": "none"}, "notes_on_the_results": {"notes": ["Spin–orbit coupling doesn't change the gap in r²SCAN on this structure, and so is taken not to change HSE06's.", "The remaining notes are on the crystal's structure and ground state.", "Its volume ends 7% smaller than in the measured structure from which it began. The calculation leaves out thermal and zero-point expansion."]}, "run_times": {"this_property": ["HSE06 single point with band energies (80 atoms, 12 k-points, bands at 7 k-points): 31 s on 32 vCPUs (Intel Xeon).", "r²SCAN single point, 2 runs (80 atoms): 16 s (18 k-points) and 24 s (48 k-points) on 16 vCPUs (Intel Xeon).", "r²SCAN single point with band energies, 2 runs (80 atoms, 18 k-points): 29 s (bands at 27 k-points) and 46 s (bands at 49 k-points) on 16 vCPUs (Intel Xeon).", "r²SCAN+SOC single point with band energies (80 atoms, 18 k-points, with a search for the band edges over many further k-points): 19 s on 16 vCPUs (AMD EPYC).", "Together these used 52 vCPU-minutes.", "Of these, the runs added for a study of the band edges with spin–orbit coupling (methods run: r²SCAN, r²SCAN+SOC) used 36 vCPU-minutes.", "A calculation may also rest on runs that weren't added for it."]}}